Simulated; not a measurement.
{"material": "monolayer α-In₂Se₃ (tetrahedral In down) on Ti₂CCl₂", "family": "contacts to monolayer semiconductors", "design": {"channel": "tetra-down-In2Se3", "contact": "Ti2CCl2", "face": null}, "system": "monolayer α-In₂Se₃ (tetrahedral In down) on Ti₂CCl₂", "channel": "α-In₂Se₃ (tetrahedral In down)", "contact": "Ti₂CCl₂", "contact_structure": "chlorine-ended MXene", "contact_face": "(0001)", "method": "One unstrained sheet on a slab of the contact, relaxed in r²SCAN+rVV10 by our DFT code, with 0.1 eV of Gaussian smearing, from a structure that the learned potential PET-MAD had chosen and relaxed. The free sheet's HSE06 band edges, with spin–orbit shifts from r²SCAN in VASP, are placed by the electrostatic potential at the sheet's innermost atoms. The values are the cells' weighted mean.", "check_against_measurements": {"summary": "Against published spectra of 18 monolayers on clean conductors (such as those of Bruix et al.), hole barriers were 0.20 eV off (root mean square, and 0.64 at worst), and the change from one channel to another 0.13 eV off, while three monolayer transistors' electron barriers (Xing et al. and Liu et al.) were 0.16 to 0.63 eV under the calculated ones. The change from one contact to another is much less sure: in those spectra it was 0.23 eV off, no better than predicting no change (0.20), and in devices, mostly of thicker flakes that were calculated as one sheet, it was 0.34 eV off against 0.42, a gain that rests on one laboratory's series, with only 5 of 14 large calculated changes measured at half their size or more. One more measured contact gave no result, as its relaxation didn't settle. A later comparison, with one spectrum each of MoSSe, WSSe, PtTe₂, phosphorene, arsenene and PbI₂ (such as that of Sakano et al.), was worse: their hole barriers were 0.38 eV off (0.73 for phosphorene), and a change of channel 0.41 eV, against 0.73 for predicting none. Beyond those, only the dichalcogenides of Mo and W, PtSe₂, InSe and GaSe were compared. The other properties, the metallic compounds and most of the other contacts weren't.", "properties": {"electron barrier": {"bar": "missed, with an error of 0.23 eV in a change of contact in spectra, against 0.20 for predicting no change, though it met the bar in devices and, over all the spectra, for a change of channel", "least_change_taken_as_resolved": "0.45 eV"}, "hole barrier": {"bar": "missed, with an error of 0.23 eV in a change of contact in spectra, against 0.20 for predicting no change, though it met the bar in devices and, over all the spectra, for a change of channel", "least_change_taken_as_resolved": "0.45 eV"}}, "failed": {"a barrier's change between two contacts, against spectra": "an error in a change of 0.23 eV, against a bar of 0.40 and 0.20 for predicting no change, though it beat that against devices"}}, "limits": "This is an ideal, clean and static contact to an undoped sheet, unlike a metal that is evaporated straight onto one. The free sheet's edges are moved rigidly, which leaves out the contact's screening of the gap and the mixing of their states. Barriers read from transistors can be far lower. Only pure Fe, Co and Ni have spin, and no charge density wave is looked for, though a contact's free top layer can relax into one. The sheet can shift one thin slab's work function by up to about 0.3 eV.", "notes": ["its edges are moved with the potential at its middle, so once carriers enter a band that lies on one side, the barriers can be off by about 0.3 eV"], "definitions": "The electron barrier is the sheet's conduction edge less the Fermi level, and the hole barrier the Fermi level less its valence edge. The spacing is between the two facing planes of atoms. The work of separation parts the two without letting either relax.", "free_sheet": {"structure": "α", "lattice_A": [4.028, 4.028], "ionisation_energy_eV": 5.498, "electron_affinity_eV": 3.96}, "values": {"electron_barrier_eV": 0.73, "hole_barrier_eV": 0.808, "work_function_of_slab_underside_eV": 4.643, "vacuum_level_change_on_adding_sheet_eV": 1.413, "rigid_work_of_separation_J_per_m2": 0.22, "spacing_between_outer_planes_A": 3.447}, "cells": [{"contact_thickness": "2 layers", "contact_strains": [-0.0431, -0.0431], "area_A2": 98.35, "weight": 0.496, "values": {"electron_barrier_eV": 0.484, "hole_barrier_eV": 1.054, "work_function_of_slab_underside_eV": 4.385, "vacuum_level_change_on_adding_sheet_eV": 1.425, "rigid_work_of_separation_J_per_m2": 0.232, "spacing_between_outer_planes_A": 3.45}, "largest_force_eV_per_A": 0.01, "structure_from_learned_potential": {"cell_A": [[-2.014, 10.465, 0.0], [-8.056, -6.976, 0.0], [0.0, 0.0, 38.757]], "symbols": ["Se", "In", "Se", "In", "Se", "Se", "In", "Se", "In", "Se", "Se", "In", "Se", "In", "Se", "Se", "In", "Se", "In", "Se", "Se", "In", "Se", "In", "Se", "Se", "In", "Se", "In", "Se", "Se", "In", "Se", "In", "Se", "Cl", "Cl", "Cl", "Cl", "Cl", "Cl", "Cl", "Cl", "Cl", "Cl", "Cl", "Cl", "Ti", "Ti", "Ti", "Ti", "Ti", "Ti", "Ti", "Ti", "Ti", "Ti", "Ti", "Ti", "C", "C", "C", "C", "C", "C", "C", "C", "C", "C", "C", "C", "Ti", "Ti", "Ti", "Ti", "Ti", "Ti", "Ti", "Ti", "Ti", "Ti", "Ti", "Ti", "Cl", "Cl", "Cl", "Cl", "Cl", "Cl", "Cl", "Cl", "Cl", "Cl", "Cl", "Cl", "Cl", "Cl", "Cl", "Cl", "Cl", "Cl", "Cl", "Cl", "Cl", "Cl", "Cl", "Cl", "Ti", "Ti", "Ti", "Ti", "Ti", "Ti", "Ti", "Ti", "Ti", "Ti", "Ti", "Ti", "C", "C", "C", "C", "C", "C", "C", "C", "C", "C", "C", "C", "Ti", "Ti", "Ti", "Ti", "Ti", "Ti", "Ti", "Ti", "Ti", "Ti", "Ti", "Ti", "Cl", "Cl", "Cl", "Cl", "Cl", "Cl", "Cl", "Cl", "Cl", "Cl", "Cl", "Cl"], "positions_A": [[-15.909, 0.117, 25.018], [-15.916, 2.44, 26.253], [-15.887, 2.442, 28.759], [-13.867, 1.278, 30.451], [-15.879, 0.113, 31.757], [-17.927, 3.595, 25.019], [-17.922, 5.923, 26.245], [-17.896, 5.932, 28.752], [-15.882, 4.764, 30.444], [-17.896, 3.604, 31.753], [-13.909, 3.611, 25.014], [-13.9, 5.934, 26.242], [-13.872, 5.936, 28.75], [-11.854, 4.765, 30.436], [-13.866, 3.606, 31.749], [-15.91, 7.092, 25.008], [-15.92, 9.412, 26.253], [-15.89, 9.42, 28.759], [-13.868, 8.253, 30.448], [-15.88, 7.088, 31.752], [-9.869, 3.607, 25.035], [-9.873, 5.938, 26.251], [-9.843, 5.939, 28.757], [-7.825, 4.764, 30.45], [-9.841, 3.601, 31.745], [-11.882, 7.1, 25.012], [-11.892, 9.418, 26.251], [-11.859, 9.421, 28.757], [-9.84, 8.252, 30.458], [-11.856, 7.086, 31.752], [-13.909, 10.574, 25.02], [-13.913, 12.905, 26.243], [-13.877, 12.908, 28.75], [-11.853, 11.74, 30.441], [-13.866, 10.579, 31.751], [-0.002, -0.003, 21.588], [-1.007, 5.233, 21.623], [-2.014, 2.315, 21.614], [-3.013, -0.588, 21.61], [-4.025, -3.491, 21.623], [-3.012, 7.561, 21.604], [-4.026, 4.65, 21.623], [-5.036, 1.742, 21.626], [-6.04, -1.164, 21.626], [-7.055, -4.075, 21.617], [-7.056, 4.072, 21.613], [-8.057, 1.17, 21.61], [-6.712, -5.81, 19.905], [-7.718, -0.58, 19.916], [-0.672, 3.489, 19.914], [-1.68, 0.582, 19.903], [-2.684, -2.326, 19.909], [-1.676, 8.721, 19.9], [-2.683, 5.814, 19.913], [-3.693, 2.908, 19.916], [-4.699, 0.001, 19.916], [-5.705, -2.905, 19.918], [-5.704, 5.234, 19.915], [-6.712, 2.328, 19.912], [-0.336, 1.746, 18.761], [-1.341, 6.973, 18.764], [-2.35, 4.068, 18.767], [-3.36, 1.163, 18.765], [-4.365, -1.744, 18.768], [-1.344, -1.164, 18.759], [-4.362, 6.393, 18.765], [-5.37, 3.489, 18.767], [-6.377, 0.581, 18.768], [-7.384, -2.326, 18.769], [-5.368, -4.648, 18.766], [-8.389, 2.908, 18.76], [-0.001, 0.002, 17.614], [-1.008, 5.232, 17.618], [-2.017, 2.328, 17.617], [-3.025, -0.58, 17.617], [-4.029, -3.486, 17.618], [-3.022, 7.557, 17.616], [-4.029, 4.652, 17.618], [-5.037, 1.746, 17.618], [-6.044, -1.161, 17.62], [-7.049, -4.066, 17.618], [-7.048, 4.073, 17.617], [-8.055, 1.163, 17.616], [-6.713, -5.814, 15.916], [-7.72, -0.581, 15.916], [-0.671, 3.488, 15.916], [-1.678, 0.581, 15.916], [-2.685, -2.326, 15.916], [-1.678, 8.72, 15.916], [-2.685, 5.814, 15.916], [-3.692, 2.907, 15.916], [-4.699, 0.0, 15.916], [-5.706, -2.907, 15.916], [-5.706, 5.232, 15.916], [-6.713, 2.326, 15.916], [0.0, 0.0, 12.705], [-1.007, 5.232, 12.705], [-2.014, 2.326, 12.705], [-3.021, -0.581, 12.705], [-4.028, -3.488, 12.705], [-3.021, 7.558, 12.705], [-4.028, 4.651, 12.705], [-5.035, 1.744, 12.705], [-6.042, -1.163, 12.705], [-7.049, -4.07, 12.705], [-7.049, 4.07, 12.705], [-8.056, 1.163, 12.705], [-6.713, -5.814, 11.0], [-7.72, -0.581, 11.0], [-0.671, 3.488, 11.0], [-1.678, 0.581, 11.0], [-2.685, -2.326, 11.0], [-1.678, 8.72, 11.0], [-2.685, 5.814, 11.0], [-3.692, 2.907, 11.0], [-4.699, 0.0, 11.0], [-5.706, -2.907, 11.0], [-5.706, 5.232, 11.0], [-6.713, 2.326, 11.0], [-0.336, 1.744, 9.852], [-1.343, 6.976, 9.852], [-2.35, 4.07, 9.852], [-3.356, 1.163, 9.852], [-4.364, -1.744, 9.852], [-1.343, -1.163, 9.852], [-4.364, 6.395, 9.852], [-5.37, 3.488, 9.852], [-6.377, 0.581, 9.852], [-7.384, -2.326, 9.852], [-5.37, -4.651, 9.852], [-8.391, 2.907, 9.852], [0.0, 0.0, 8.704], [-1.007, 5.232, 8.704], [-2.014, 2.326, 8.704], [-3.021, -0.581, 8.704], [-4.028, -3.488, 8.704], [-3.021, 7.558, 8.704], [-4.028, 4.651, 8.704], [-5.035, 1.744, 8.704], [-6.042, -1.163, 8.704], [-7.049, -4.07, 8.704], [-7.049, 4.07, 8.704], [-8.056, 1.163, 8.704], [-6.713, -5.814, 7.0], [-7.72, -0.581, 7.0], [-0.671, 3.488, 7.0], [-1.678, 0.581, 7.0], [-2.685, -2.326, 7.0], [-1.678, 8.72, 7.0], [-2.685, 5.814, 7.0], [-3.692, 2.907, 7.0], [-4.699, 0.0, 7.0], [-5.706, -2.907, 7.0], [-5.706, 5.232, 7.0], [-6.713, 2.326, 7.0]]}, "structure_after_dft": {"cell_A": [[-2.014, 10.465, 0.0], [-8.056, -6.976, 0.0], [0.0, 0.0, 38.757]], "symbols": ["Se", "In", "Se", "In", "Se", "Se", "In", "Se", "In", "Se", "Se", "In", "Se", "In", "Se", "Se", "In", "Se", "In", "Se", "Se", "In", "Se", "In", "Se", "Se", "In", "Se", "In", "Se", "Se", "In", "Se", "In", "Se", "Cl", "Cl", "Cl", "Cl", "Cl", "Cl", "Cl", "Cl", "Cl", "Cl", "Cl", "Cl", "Ti", "Ti", "Ti", "Ti", "Ti", "Ti", "Ti", "Ti", "Ti", "Ti", "Ti", "Ti", "C", "C", "C", "C", "C", "C", "C", "C", "C", "C", "C", "C", "Ti", "Ti", "Ti", "Ti", "Ti", "Ti", "Ti", "Ti", "Ti", "Ti", "Ti", "Ti", "Cl", "Cl", "Cl", "Cl", "Cl", "Cl", "Cl", "Cl", "Cl", "Cl", "Cl", "Cl", "Cl", "Cl", "Cl", "Cl", "Cl", "Cl", "Cl", "Cl", "Cl", "Cl", "Cl", "Cl", "Ti", "Ti", "Ti", "Ti", "Ti", "Ti", "Ti", "Ti", "Ti", "Ti", "Ti", "Ti", "C", "C", "C", "C", "C", "C", "C", "C", "C", "C", "C", "C", "Ti", "Ti", "Ti", "Ti", "Ti", "Ti", "Ti", "Ti", "Ti", "Ti", "Ti", "Ti", "Cl", "Cl", "Cl", "Cl", "Cl", "Cl", "Cl", "Cl", "Cl", "Cl", "Cl", "Cl"], "positions_A": [[-15.899, 0.12, 24.995], [-15.901, 2.441, 26.246], [-15.892, 2.441, 28.753], [-13.877, 1.28, 30.436], [-15.89, 0.117, 31.749], [-17.915, 3.598, 25.002], [-17.907, 5.924, 26.245], [-17.903, 5.928, 28.753], [-15.892, 4.768, 30.436], [-17.905, 3.604, 31.748], [-13.892, 3.611, 25.002], [-13.884, 5.935, 26.243], [-13.878, 5.932, 28.751], [-11.864, 4.768, 30.434], [-13.877, 3.606, 31.748], [-15.898, 7.091, 24.996], [-15.908, 9.414, 26.244], [-15.894, 9.417, 28.752], [-13.876, 8.255, 30.435], [-15.89, 7.093, 31.748], [-9.856, 3.607, 25.022], [-9.858, 5.941, 26.245], [-9.85, 5.934, 28.753], [-7.833, 4.769, 30.435], [-9.848, 3.605, 31.744], [-11.872, 7.099, 24.997], [-11.878, 9.42, 26.244], [-11.866, 9.419, 28.752], [-9.848, 8.255, 30.437], [-11.863, 7.093, 31.748], [-13.896, 10.58, 25.005], [-13.895, 12.908, 26.245], [-13.881, 12.907, 28.753], [-11.863, 11.743, 30.434], [-13.877, 10.581, 31.747], [-0.002, -0.002, 21.529], [-1.007, 5.234, 21.56], [-2.015, 2.318, 21.552], [-3.016, -0.586, 21.546], [-4.025, -3.488, 21.56], [-3.015, 7.562, 21.542], [-4.027, 4.652, 21.563], [-5.036, 1.744, 21.561], [-6.041, -1.162, 21.566], [-7.054, -4.073, 21.555], [-7.055, 4.072, 21.552], [-8.058, 1.17, 21.546], [-6.713, -5.813, 19.839], [-7.72, -0.582, 19.847], [-0.672, 3.488, 19.846], [-1.679, 0.581, 19.837], [-2.685, -2.326, 19.842], [-1.678, 8.72, 19.835], [-2.685, 5.813, 19.845], [-3.693, 2.906, 19.848], [-4.7, -0.0, 19.847], [-5.706, -2.907, 19.849], [-5.706, 5.233, 19.848], [-6.713, 2.326, 19.844], [-0.336, 1.745, 18.718], [-1.342, 6.974, 18.719], [-2.35, 4.068, 18.723], [-3.359, 1.163, 18.72], [-4.365, -1.744, 18.723], [-1.344, -1.164, 18.715], [-4.363, 6.394, 18.722], [-5.37, 3.489, 18.723], [-6.378, 0.581, 18.723], [-7.384, -2.326, 18.724], [-5.369, -4.649, 18.722], [-8.39, 2.908, 18.716], [0.0, 0.0, 17.594], [-1.006, 5.23, 17.599], [-2.015, 2.326, 17.597], [-3.023, -0.582, 17.597], [-4.028, -3.488, 17.599], [-3.021, 7.556, 17.596], [-4.028, 4.65, 17.599], [-5.036, 1.744, 17.599], [-6.042, -1.163, 17.6], [-7.048, -4.068, 17.598], [-7.047, 4.071, 17.597], [-8.055, 1.161, 17.597], [-6.713, -5.814, 15.888], [-7.72, -0.581, 15.888], [-0.671, 3.488, 15.888], [-1.678, 0.581, 15.888], [-2.685, -2.326, 15.888], [-1.678, 8.72, 15.888], [-2.685, 5.814, 15.888], [-3.692, 2.907, 15.888], [-4.699, 0.0, 15.888], [-5.706, -2.907, 15.888], [-5.706, 5.232, 15.888], [-6.713, 2.326, 15.888], [0.0, 0.0, 12.73], [-1.007, 5.232, 12.73], [-2.014, 2.326, 12.73], [-3.021, -0.581, 12.73], [-4.028, -3.488, 12.73], [-3.021, 7.558, 12.73], [-4.028, 4.651, 12.73], [-5.035, 1.744, 12.73], [-6.042, -1.163, 12.73], [-7.049, -4.07, 12.73], [-7.049, 4.07, 12.73], [-8.056, 1.163, 12.73], [-6.713, -5.814, 11.02], [-7.72, -0.581, 11.02], [-0.671, 3.488, 11.02], [-1.678, 0.581, 11.02], [-2.685, -2.326, 11.02], [-1.678, 8.72, 11.02], [-2.685, 5.814, 11.02], [-3.692, 2.907, 11.02], [-4.699, 0.0, 11.02], [-5.706, -2.907, 11.02], [-5.706, 5.232, 11.02], [-6.713, 2.326, 11.02], [-0.336, 1.744, 9.897], [-1.343, 6.976, 9.897], [-2.35, 4.07, 9.897], [-3.356, 1.163, 9.897], [-4.364, -1.744, 9.897], [-1.343, -1.163, 9.897], [-4.364, 6.395, 9.897], [-5.37, 3.488, 9.897], [-6.377, 0.581, 9.897], [-7.384, -2.326, 9.897], [-5.37, -4.651, 9.897], [-8.391, 2.907, 9.897], [0.0, 0.0, 8.775], [-1.007, 5.232, 8.775], [-2.014, 2.326, 8.775], [-3.021, -0.581, 8.775], [-4.028, -3.488, 8.775], [-3.021, 7.558, 8.775], [-4.028, 4.651, 8.775], [-5.035, 1.744, 8.775], [-6.042, -1.163, 8.775], [-7.049, -4.07, 8.775], [-7.049, 4.07, 8.775], [-8.056, 1.163, 8.775], [-6.713, -5.814, 7.065], [-7.72, -0.581, 7.065], [-0.671, 3.488, 7.065], [-1.678, 0.581, 7.065], [-2.685, -2.326, 7.065], [-1.678, 8.72, 7.065], [-2.685, 5.814, 7.065], [-3.692, 2.907, 7.065], [-4.699, 0.0, 7.065], [-5.706, -2.907, 7.065], [-5.706, 5.232, 7.065], [-6.713, 2.326, 7.065]]}}, {"contact_thickness": "2 layers", "contact_strains": [0.0424, 0.0424], "area_A2": 126.45, "weight": 0.504, "values": {"electron_barrier_eV": 0.972, "hole_barrier_eV": 0.566, "work_function_of_slab_underside_eV": 4.896, "vacuum_level_change_on_adding_sheet_eV": 1.401, "rigid_work_of_separation_J_per_m2": 0.208, "spacing_between_outer_planes_A": 3.443}, "largest_force_eV_per_A": 0.01, "structure_from_learned_potential": {"cell_A": [[12.083, 0.0, 0.0], [-6.042, 10.465, 0.0], [0.0, 0.0, 38.164]], "symbols": ["Se", "In", "Se", "In", "Se", "Se", "In", "Se", "In", "Se", "Se", "In", "Se", "In", "Se", "Se", "In", "Se", "In", "Se", "Se", "In", "Se", "In", "Se", "Se", "In", "Se", "In", "Se", "Se", "In", "Se", "In", "Se", "Se", "In", "Se", "In", "Se", "Se", "In", "Se", "In", "Se", "Cl", "Cl", "Cl", "Cl", "Cl", "Cl", "Cl", "Cl", "Cl", "Cl", "Cl", "Cl", "Cl", "Ti", "Ti", "Ti", "Ti", "Ti", "Ti", "Ti", "Ti", "Ti", "Ti", "Ti", "Ti", "Ti", "C", "C", "C", "C", "C", "C", "C", "C", "C", "C", "C", "C", "C", "Ti", "Ti", "Ti", "Ti", "Ti", "Ti", "Ti", "Ti", "Ti", "Ti", "Ti", "Ti", "Ti", "Cl", "Cl", "Cl", "Cl", "Cl", "Cl", "Cl", "Cl", "Cl", "Cl", "Cl", "Cl", "Cl", "Cl", "Cl", "Cl", "Cl", "Cl", "Cl", "Cl", "Cl", "Cl", "Cl", "Cl", "Cl", "Cl", "Ti", "Ti", "Ti", "Ti", "Ti", "Ti", "Ti", "Ti", "Ti", "Ti", "Ti", "Ti", "Ti", "C", "C", "C", "C", "C", "C", "C", "C", "C", "C", "C", "C", "C", "Ti", "Ti", "Ti", "Ti", "Ti", "Ti", "Ti", "Ti", "Ti", "Ti", "Ti", "Ti", "Ti", "Cl", "Cl", "Cl", "Cl", "Cl", "Cl", "Cl", "Cl", "Cl", "Cl", "Cl", "Cl", "Cl"], "positions_A": [[-0.406, 1.309, 24.413], [-0.411, 3.629, 25.648], [-0.404, 3.632, 28.16], [1.609, 2.459, 29.855], [-0.404, 1.297, 31.162], [-2.432, 4.783, 24.417], [-2.436, 7.106, 25.655], [-2.421, 7.115, 28.166], [-0.405, 5.947, 29.855], [-2.418, 4.784, 31.162], [-4.45, 8.284, 24.435], [-4.437, 10.612, 25.652], [-4.432, 10.61, 28.164], [-2.419, 9.436, 29.854], [-4.432, 8.274, 31.162], [3.636, 1.31, 24.44], [3.622, 3.634, 25.659], [3.624, 3.634, 28.169], [5.638, 2.46, 29.855], [3.625, 1.296, 31.161], [1.61, 4.786, 24.417], [1.612, 7.104, 25.659], [1.614, 7.116, 28.169], [3.623, 5.948, 29.858], [1.609, 4.783, 31.163], [-0.407, 8.257, 24.442], [-0.398, 10.594, 25.654], [-0.399, 10.605, 28.166], [1.608, 9.436, 29.855], [-0.405, 8.272, 31.162], [7.66, 1.292, 24.419], [7.645, 3.618, 25.652], [7.651, 3.627, 28.164], [9.665, 2.46, 29.854], [7.653, 1.296, 31.162], [5.637, 4.789, 24.421], [5.627, 7.11, 25.658], [5.636, 7.116, 28.168], [7.652, 5.948, 29.856], [5.639, 4.784, 31.164], [3.621, 8.271, 24.42], [3.628, 10.598, 25.651], [3.628, 10.605, 28.162], [5.637, 9.436, 29.855], [3.623, 8.274, 31.163], [0.004, -0.016, 21.044], [3.243, 0.792, 21.023], [0.929, 3.211, 21.049], [-1.38, 5.644, 21.043], [-3.701, 8.041, 21.026], [6.49, 1.614, 21.039], [4.173, 4.018, 21.049], [1.86, 6.449, 21.048], [-0.464, 8.87, 21.023], [9.76, 2.414, 21.052], [7.441, 4.828, 21.052], [5.121, 7.24, 21.051], [2.785, 9.666, 21.049], [6.51, 8.582, 19.413], [-2.321, 9.39, 19.403], [1.391, 1.338, 19.412], [-0.926, 3.756, 19.418], [-3.247, 6.168, 19.413], [0.932, 10.202, 19.411], [4.645, 2.148, 19.411], [2.324, 4.562, 19.418], [0.005, 6.979, 19.412], [10.226, 0.536, 19.418], [7.902, 2.953, 19.418], [5.579, 5.365, 19.419], [3.257, 7.783, 19.418], [-4.185, 9.926, 18.328], [5.112, 0.27, 18.327], [2.786, 2.683, 18.332], [0.465, 5.097, 18.335], [-1.858, 7.511, 18.328], [8.366, 1.074, 18.334], [6.041, 3.489, 18.334], [3.718, 5.903, 18.337], [1.396, 8.319, 18.332], [-0.467, 1.877, 18.335], [9.296, 4.292, 18.335], [6.971, 6.705, 18.334], [4.646, 9.122, 18.335], [-0.003, -0.0, 17.246], [3.25, 0.807, 17.242], [0.928, 3.221, 17.248], [-1.394, 5.634, 17.246], [-3.72, 8.048, 17.243], [6.506, 1.613, 17.246], [4.181, 4.027, 17.248], [1.86, 6.44, 17.248], [-0.464, 8.855, 17.242], [9.759, 2.416, 17.249], [7.434, 4.83, 17.248], [5.11, 7.244, 17.249], [2.788, 9.66, 17.247], [6.506, 8.586, 15.624], [-2.324, 9.391, 15.624], [1.394, 1.342, 15.624], [-0.93, 3.756, 15.624], [-3.253, 6.171, 15.624], [0.93, 10.196, 15.624], [4.648, 2.147, 15.624], [2.324, 4.562, 15.624], [0.0, 6.976, 15.624], [10.224, 0.537, 15.624], [7.901, 2.952, 15.624], [5.577, 5.366, 15.624], [3.253, 7.781, 15.624], [0.0, 0.0, 12.426], [3.253, 0.805, 12.426], [0.93, 3.22, 12.426], [-1.394, 5.635, 12.426], [-3.718, 8.05, 12.426], [6.506, 1.61, 12.426], [4.183, 4.025, 12.426], [1.859, 6.44, 12.426], [-0.465, 8.855, 12.426], [9.76, 2.415, 12.426], [7.436, 4.83, 12.426], [5.112, 7.245, 12.426], [2.788, 9.66, 12.426], [6.506, 8.586, 10.798], [-2.324, 9.391, 10.798], [1.394, 1.342, 10.798], [-0.93, 3.756, 10.798], [-3.253, 6.171, 10.798], [0.93, 10.196, 10.798], [4.648, 2.147, 10.798], [2.324, 4.562, 10.798], [0.0, 6.976, 10.798], [10.224, 0.537, 10.798], [7.901, 2.952, 10.798], [5.577, 5.366, 10.798], [3.253, 7.781, 10.798], [-4.183, 9.928, 9.714], [5.112, 0.268, 9.714], [2.788, 2.683, 9.714], [0.465, 5.098, 9.714], [-1.859, 7.513, 9.714], [8.366, 1.073, 9.714], [6.042, 3.488, 9.714], [3.718, 5.903, 9.714], [1.394, 8.318, 9.714], [-0.465, 1.878, 9.714], [9.295, 4.293, 9.714], [6.971, 6.708, 9.714], [4.648, 9.123, 9.714], [0.0, 0.0, 8.627], [3.253, 0.805, 8.627], [0.93, 3.22, 8.627], [-1.394, 5.635, 8.627], [-3.718, 8.05, 8.627], [6.506, 1.61, 8.627], [4.183, 4.025, 8.627], [1.859, 6.44, 8.627], [-0.465, 8.855, 8.627], [9.76, 2.415, 8.627], [7.436, 4.83, 8.627], [5.112, 7.245, 8.627], [2.788, 9.66, 8.627], [6.506, 8.586, 7.0], [-2.324, 9.391, 7.0], [1.394, 1.342, 7.0], [-0.93, 3.756, 7.0], [-3.253, 6.171, 7.0], [0.93, 10.196, 7.0], [4.648, 2.147, 7.0], [2.324, 4.562, 7.0], [0.0, 6.976, 7.0], [10.224, 0.537, 7.0], [7.901, 2.952, 7.0], [5.577, 5.366, 7.0], [3.253, 7.781, 7.0]]}, "structure_after_dft": {"cell_A": [[12.083, 0.0, 0.0], [-6.042, 10.465, 0.0], [0.0, 0.0, 38.164]], "symbols": ["Se", "In", "Se", "In", "Se", "Se", "In", "Se", "In", "Se", "Se", "In", "Se", "In", "Se", "Se", "In", "Se", "In", "Se", "Se", "In", "Se", "In", "Se", "Se", "In", "Se", "In", "Se", "Se", "In", "Se", "In", "Se", "Se", "In", "Se", "In", "Se", "Se", "In", "Se", "In", "Se", "Cl", "Cl", "Cl", "Cl", "Cl", "Cl", "Cl", "Cl", "Cl", "Cl", "Cl", "Cl", "Cl", "Ti", "Ti", "Ti", "Ti", "Ti", "Ti", "Ti", "Ti", "Ti", "Ti", "Ti", "Ti", "Ti", "C", "C", "C", "C", "C", "C", "C", "C", "C", "C", "C", "C", "C", "Ti", "Ti", "Ti", "Ti", "Ti", "Ti", "Ti", "Ti", "Ti", "Ti", "Ti", "Ti", "Ti", "Cl", "Cl", "Cl", "Cl", "Cl", "Cl", "Cl", "Cl", "Cl", "Cl", "Cl", "Cl", "Cl", "Cl", "Cl", "Cl", "Cl", "Cl", "Cl", "Cl", "Cl", "Cl", "Cl", "Cl", "Cl", "Cl", "Ti", "Ti", "Ti", "Ti", "Ti", "Ti", "Ti", "Ti", "Ti", "Ti", "Ti", "Ti", "Ti", "C", "C", "C", "C", "C", "C", "C", "C", "C", "C", "C", "C", "C", "Ti", "Ti", "Ti", "Ti", "Ti", "Ti", "Ti", "Ti", "Ti", "Ti", "Ti", "Ti", "Ti", "Cl", "Cl", "Cl", "Cl", "Cl", "Cl", "Cl", "Cl", "Cl", "Cl", "Cl", "Cl", "Cl"], "positions_A": [[-0.401, 1.31, 24.406], [-0.408, 3.633, 25.648], [-0.404, 3.628, 28.157], [1.61, 2.462, 29.848], [-0.407, 1.303, 31.157], [-2.43, 4.788, 24.408], [-2.433, 7.108, 25.663], [-2.422, 7.113, 28.171], [-0.405, 5.948, 29.848], [-2.419, 4.784, 31.158], [-4.444, 8.287, 24.431], [-4.433, 10.617, 25.662], [-4.432, 10.605, 28.17], [-2.419, 9.439, 29.856], [-4.436, 8.278, 31.163], [3.636, 1.307, 24.435], [3.628, 3.636, 25.662], [3.625, 3.629, 28.169], [5.64, 2.463, 29.85], [3.625, 1.302, 31.163], [1.613, 4.788, 24.408], [1.614, 7.106, 25.662], [1.612, 7.111, 28.169], [3.623, 5.951, 29.854], [1.608, 4.786, 31.162], [-0.409, 8.264, 24.437], [-0.393, 10.596, 25.665], [-0.402, 10.6, 28.172], [1.608, 9.439, 29.851], [-0.405, 8.273, 31.163], [7.659, 1.291, 24.412], [7.647, 3.62, 25.651], [7.648, 3.625, 28.16], [9.665, 2.463, 29.838], [7.656, 1.301, 31.159], [5.638, 4.793, 24.408], [5.63, 7.113, 25.662], [5.634, 7.113, 28.169], [7.652, 5.952, 29.85], [5.64, 4.788, 31.163], [3.621, 8.271, 24.408], [3.633, 10.598, 25.651], [3.626, 10.599, 28.159], [5.635, 9.441, 29.849], [3.622, 8.278, 31.163], [0.004, -0.011, 20.974], [3.247, 0.796, 20.956], [0.928, 3.214, 20.98], [-1.385, 5.643, 20.973], [-3.706, 8.047, 20.958], [6.494, 1.613, 20.97], [4.175, 4.02, 20.98], [1.859, 6.448, 20.98], [-0.466, 8.865, 20.955], [9.759, 2.415, 20.986], [7.44, 4.831, 20.981], [5.118, 7.242, 20.983], [2.784, 9.666, 20.979], [6.508, 8.584, 19.34], [-2.324, 9.391, 19.329], [1.392, 1.339, 19.338], [-0.929, 3.756, 19.345], [-3.25, 6.171, 19.339], [0.928, 10.199, 19.337], [4.644, 2.146, 19.337], [2.322, 4.561, 19.345], [0.002, 6.979, 19.338], [10.224, 0.537, 19.345], [7.9, 2.952, 19.344], [5.577, 5.366, 19.346], [3.254, 7.783, 19.345], [-4.185, 9.927, 18.275], [5.112, 0.27, 18.273], [2.786, 2.684, 18.279], [0.466, 5.098, 18.282], [-1.857, 7.511, 18.274], [8.366, 1.075, 18.281], [6.042, 3.49, 18.282], [3.718, 5.903, 18.284], [1.397, 8.319, 18.279], [-0.466, 1.878, 18.282], [9.296, 4.292, 18.282], [6.971, 6.706, 18.28], [4.647, 9.123, 18.282], [-0.002, -0.001, 17.219], [3.252, 0.806, 17.215], [0.929, 3.22, 17.22], [-1.393, 5.633, 17.219], [-3.719, 8.047, 17.216], [6.507, 1.612, 17.218], [4.182, 4.026, 17.221], [1.861, 6.44, 17.221], [-0.463, 8.855, 17.215], [9.76, 2.415, 17.222], [7.436, 4.829, 17.221], [5.112, 7.243, 17.221], [2.79, 9.66, 17.22], [6.506, 8.586, 15.586], [-2.324, 9.391, 15.586], [1.394, 1.342, 15.586], [-0.93, 3.756, 15.586], [-3.253, 6.171, 15.586], [0.93, 10.196, 15.586], [4.648, 2.147, 15.586], [2.324, 4.562, 15.586], [0.0, 6.976, 15.586], [10.224, 0.537, 15.586], [7.901, 2.952, 15.586], [5.577, 5.366, 15.586], [3.253, 7.781, 15.586], [0.0, 0.0, 12.459], [3.253, 0.805, 12.459], [0.93, 3.22, 12.459], [-1.394, 5.635, 12.459], [-3.718, 8.05, 12.459], [6.506, 1.61, 12.459], [4.183, 4.025, 12.459], [1.859, 6.44, 12.459], [-0.465, 8.855, 12.459], [9.76, 2.415, 12.459], [7.436, 4.83, 12.459], [5.112, 7.245, 12.459], [2.788, 9.66, 12.459], [6.506, 8.586, 10.826], [-2.324, 9.391, 10.826], [1.394, 1.342, 10.826], [-0.93, 3.756, 10.826], [-3.253, 6.171, 10.826], [0.93, 10.196, 10.826], [4.648, 2.147, 10.826], [2.324, 4.562, 10.826], [0.0, 6.976, 10.826], [10.224, 0.537, 10.826], [7.901, 2.952, 10.826], [5.577, 5.366, 10.826], [3.253, 7.781, 10.826], [-4.183, 9.928, 9.765], [5.112, 0.268, 9.765], [2.788, 2.683, 9.765], [0.465, 5.098, 9.765], [-1.859, 7.513, 9.765], [8.366, 1.073, 9.765], [6.042, 3.488, 9.765], [3.718, 5.903, 9.765], [1.394, 8.318, 9.765], [-0.465, 1.878, 9.765], [9.295, 4.293, 9.765], [6.971, 6.708, 9.765], [4.648, 9.123, 9.765], [0.0, 0.0, 8.705], [3.253, 0.805, 8.705], [0.93, 3.22, 8.705], [-1.394, 5.635, 8.705], [-3.718, 8.05, 8.705], [6.506, 1.61, 8.705], [4.183, 4.025, 8.705], [1.859, 6.44, 8.705], [-0.465, 8.855, 8.705], [9.76, 2.415, 8.705], [7.436, 4.83, 8.705], [5.112, 7.245, 8.705], [2.788, 9.66, 8.705], [6.506, 8.586, 7.07], [-2.324, 9.391, 7.07], [1.394, 1.342, 7.07], [-0.93, 3.756, 7.07], [-3.253, 6.171, 7.07], [0.93, 10.196, 7.07], [4.648, 2.147, 7.07], [2.324, 4.562, 7.07], [0.0, 6.976, 7.07], [10.224, 0.537, 7.07], [7.901, 2.952, 7.07], [5.577, 5.366, 7.07], [3.253, 7.781, 7.07]]}}], "notes_on_the_results": {"notes": ["the sheet is polar, so its ionisation energy and affinity are those of the side that faces the contact; on the free sheet's far side the vacuum level differs from that side's by +1.36 eV, in r²SCAN"]}, "run_times": ["starting structure from the learned potential PET-MAD, 2 runs (155 to 175 atoms): 44 to 68 s each on 16 vCPUs (AMD EPYC).", "r²SCAN+rVV10 relaxation in our DFT code, 2 runs (155 to 175 atoms): 502 to 1,002 s each on 60 vCPUs (Intel Xeon).", "r²SCAN+rVV10 single point in our DFT code, 2 runs (155 to 175 atoms): 361 to 432 s each on 60 vCPUs (AMD EPYC, Intel Xeon).", "r²SCAN+rVV10 single points on the whole and its two parts in our DFT code, 2 runs (155 to 175 atoms): 262 to 464 s each on 60 vCPUs (AMD EPYC, Intel Xeon)."]}